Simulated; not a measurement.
{"title": "SiH₃* → SiH₂* + H*, at two bonded surface atoms (Ga–SiH₃ and As–H) on GaAs(110)", "sort": "decomposition of an adsorbed fragment", "process": "epitaxy on GaAs from the vapour, or its doping, pretreatment or contamination", "equation": "SiH₃* → SiH₂* + H*", "surface": "GaAs(110): unreconstructed, and the face of cleavage rather than the usual one of growth. It is clean but for the reacting site. The site is two bonded surface atoms (Ga and As), of which the first bears SiH₃ and the second H. In the equation, * marks a group on the surface.", "series": [{"series": "decomposition of an adsorbed fragment, as the reaction changes (crystal: GaAs; face: (110); cover of the other sites: none; site: two bonded surface atoms; other atom's group: H)", "what_changes": "the reaction", "here": "SiH₃* → SiH₂* + H*, at two bonded surface atoms (Ga–SiH₃ and As–H)"}, {"series": "decomposition of an adsorbed fragment, as the crystal changes (reaction: SiH₃* → SiH₂* + H*; face: (110); cover of the other sites: none; site: two bonded surface atoms; other atom's group: H)", "what_changes": "the crystal", "here": "GaAs, at two bonded surface atoms (Ga–SiH₃ and As–H)"}], "method": {"slab": "The slab has 5 atomic layers, and was built at the bulk's r²SCAN+rVV10 lattice constants. Its lowest layer is held, as is the underside's ending of H. The top's reconstruction and cover were chosen, and weren't tested against others. For this record DFT relaxed all but the 24 held atoms of the slab's 77 (Ga₃₀SiAs₃₀H₁₆), in a periodic cell of 11.98 by 11.30 Å at 90° (1.35 nm²) that is 25 Å high.", "dft": "Plane-wave PAW DFT in our DFT code, with a cutoff of 510 eV (around which the plane waves fade out), a 2×2 mesh of k-points shifted from Γ by 0.5 and 0.5 of a step, Gaussian smearing of 0.02 eV and a dipole correction. Structures were converged on r²SCAN+rVV10's own forces, to 0.03 eV/Å unless a doubt says otherwise, by our optimiser, in which a learned potential only chooses the next point. Each energy is then a single point with a search for lower electronic states, magnetic ones included. The values in HSE06-D3(BJ), rev-vdW-DF2, RPBE and ωB97M-V are such single points on r²SCAN+rVV10's structures, and not those methods' own minima or saddles. RPBE has no dispersion term, so can put a state that dispersion binds, as it does a large adsorbed molecule, far too high.", "search": "Paths were searched with the potential PET-MAD (PET-MAD-S 1.6, learned from r²SCAN without spin), with D3(BJ) added. From 17 choices of reacting atoms it relaxed 97 poses with the bonds half made, tried to climb from 17 of them to saddles, and drove the bonds from 10 other starts, and found 18 paths, repeats included. The choices were of these sorts: the group's H moves to a surface As atom that is bonded to its site, and its Si atom bonds to a surface As atom that is bonded to its site; the group's H moves to a surface As atom that is bonded to its site, and its Si atom bonds to a surface As atom that is three or more bonds from its site; the group's H moves to a surface As atom that is bonded to its site, and its Si atom bonds to a surface Ga atom that is two bonds from its site; the group's H moves to a surface As atom that is three or more bonds from its site, and its Si atom bonds to a surface As atom that is bonded to its site; the group's H moves to a surface As atom that is three or more bonds from its site, and its Si atom bonds to a surface As atom that is three or more bonds from its site; the group's H moves to a surface As atom that is three or more bonds from its site, and its Si atom bonds to a surface Ga atom that is two bonds from its site; the group's H moves to a surface Ga atom that is two bonds from its site, and its Si atom bonds to a surface As atom that is bonded to its site; the group's H moves to a surface Ga atom that is two bonds from its site, and its Si atom bonds to a surface As atom that is three or more bonds from its site. 4 of the lowest paths were then tried in DFT. The record gives one that runs downhill from the gas if there is one, and otherwise the lowest, preferring those without side reactions. Each saddle has a negative curvature in DFT, and was followed down on both sides. A lower path, or another reaction altogether, may exist.", "zero_point_terms": "They are harmonic, from the vibrations of 14 atoms at and around the reacting bonds, with all the others held. Each is for r²SCAN+rVV10's own states, and needn't suit a method whose value is between others.", "warnings": "The optimiser's points go through the program's interface for dynamics, which can warn of a trajectory's energy whenever the search jumps to an unrelated structure. A real change of electronic state at a given structure shows against its single point, and is then listed as a doubt."}, "known_errors": ["This sort of step missed our check against measurements. Against a barrier that we estimated from the measured lifetime of SiH₃ on Si(001) and an assumed prefactor, with zero-point terms added and the lowest of our mechanisms, r²SCAN+rVV10 was 0.34 eV too low (36% of its size). On the same structures the error was 0.34 eV (37%) in HSE06-D3(BJ), 0.53 eV (56%) in rev-vdW-DF2, 0.40 eV (43%) in RPBE.", "In 94 random steps of this kind, a second search with two to four times the tries found a path more than 0.1 eV lower, or one with no barrier, in 6, where barriers averaged 1.0 eV. Six slower ones hadn't ended, and neither search can find a mechanism that wasn't among its routes.", "On our structures, mostly of non-metals, VASP's single points repeated 133 of r²SCAN+rVV10's barriers to 0.008 eV on average (1% of their mean size), and 159 reaction energies to 0.012 eV (1%). A finer k-mesh moved such values by under 0.01 eV on average (under 1%), and by 0.17 eV at most.", "Energies are electronic ones, extrapolated to no smearing, with no zero-point, thermal or entropy terms and no spin–orbit coupling. They hold for this slab and coverage, and the slab's size wasn't varied for this case."], "reacting_bonds": {"site_and_mechanism": "the group's H moves to a surface Ga atom that is two bonds from its site, and its Si atom bonds to a surface As atom that is three or more bonds from its site", "bonds_to_form": ["H75–Ga4", "Si74–As8"], "bonds_to_break": ["Si74–H75"]}, "outcome": "One saddle was found on the path.", "values": [{"quantity": "barrier", "definition": "The energy of the saddle less that of the surface before the step.", "eV": {"r²SCAN+rVV10": 1.05, "HSE06-D3(BJ)": 1.07, "rev-vdW-DF2": 0.97, "RPBE": 1.1, "ωB97M-V": 1.33}, "agreement": "The slab's 4 methods with dispersion span 0.36 eV, or 34% of r²SCAN+rVV10's value.", "zero_point_term_to_add_eV": {"r²SCAN+rVV10": -0.07}}, {"quantity": "reverse barrier", "definition": "The energy of the saddle less that of the path's end.", "eV": {"r²SCAN+rVV10": 0.86, "HSE06-D3(BJ)": 0.9, "rev-vdW-DF2": 0.77, "RPBE": 0.76, "ωB97M-V": 1.05}, "agreement": "The slab's 4 methods with dispersion span 0.28 eV, or 33% of r²SCAN+rVV10's value.", "zero_point_term_to_add_eV": {"r²SCAN+rVV10": -0.06}}, {"quantity": "reaction energy", "definition": "The energy of the path's end less that of the surface before the step. It's negative where the step releases energy. The product is the minimum in which this path ends, and may not be the lowest.", "eV": {"r²SCAN+rVV10": 0.19, "HSE06-D3(BJ)": 0.17, "rev-vdW-DF2": 0.2, "RPBE": 0.33, "ωB97M-V": 0.28}, "agreement": "The slab's 4 methods with dispersion agree on the sign, and span 0.11 eV, or 58% of r²SCAN+rVV10's value. RPBE, without dispersion, has the same sign as r²SCAN+rVV10.", "zero_point_term_to_add_eV": {"r²SCAN+rVV10": -0.01}}, {"quantity": "reaction energy to the lowest product found", "definition": "The same equation's energy, to the lowest product of a separate search over sites and conformers, which was built by rule and relaxed by DFT. No path to that product was calculated. This case's series take this value. Its route or site, before it relaxed: with the group's Si atom bridging the trough. In it Ga5 is bonded to As17, As3, Si74 and As2; As9 is bonded to Si74, Ga21, Ga12 and Ga11; Ga11 is bonded to H76, As8, As23 and As9; Si74 is bonded to H77, H75, As9 and Ga5; H76 is bonded to Ga11.", "eV": {"r²SCAN+rVV10": 0.0, "HSE06-D3(BJ)": -0.02, "rev-vdW-DF2": 0.03, "RPBE": 0.13, "ωB97M-V": 0.08}, "agreement": "The slab's 4 methods with dispersion lie on both sides of zero, and span 0.10 eV."}], "rate_constants": {"about": "log₁₀ of rates in s⁻¹ over one saddle at one site, by harmonic transition-state theory. Each takes its method's energies, and r²SCAN+rVV10's quantum vibrations of the atoms that the zero-point terms cover, with those under 50 cm⁻¹ raised to that. The spread is that of the methods with dispersion. It isn't the whole error, since tunnelling, other paths, anharmonic motion and the other atoms' entropy are left out. None is given where a barrier is too low for the theory, or from a molecule that the method binds by under 3kT. They haven't been checked against measurements, and aren't rates of growth or etching.", "tables": [{"of": "From the surface before the step over the saddle.", "rates": [{"celsius": 400, "log10_per_second": {"r²SCAN+rVV10": 4.3, "HSE06-D3(BJ)": 4.2, "rev-vdW-DF2": 4.9, "RPBE": 4.0, "ωB97M-V": 2.2}, "spread_in_decades": 2.7}, {"celsius": 550, "log10_per_second": {"r²SCAN+rVV10": 5.7, "HSE06-D3(BJ)": 5.6, "rev-vdW-DF2": 6.2, "RPBE": 5.4, "ωB97M-V": 4.0}, "spread_in_decades": 2.2}, {"celsius": 700, "log10_per_second": {"r²SCAN+rVV10": 6.6, "HSE06-D3(BJ)": 6.5, "rev-vdW-DF2": 7.0, "RPBE": 6.4, "ωB97M-V": 5.2}, "spread_in_decades": 1.8}]}, {"of": "Backwards from the path's end over the saddle.", "rates": [{"celsius": 400, "log10_per_second": {"r²SCAN+rVV10": 6.7, "HSE06-D3(BJ)": 6.4, "rev-vdW-DF2": 7.4, "RPBE": 7.5, "ωB97M-V": 5.3}, "spread_in_decades": 2.1}, {"celsius": 550, "log10_per_second": {"r²SCAN+rVV10": 7.8, "HSE06-D3(BJ)": 7.6, "rev-vdW-DF2": 8.4, "RPBE": 8.4, "ωB97M-V": 6.7}, "spread_in_decades": 1.7}, {"celsius": 700, "log10_per_second": {"r²SCAN+rVV10": 8.6, "HSE06-D3(BJ)": 8.4, "rev-vdW-DF2": 9.1, "RPBE": 9.1, "ωB97M-V": 7.6}, "spread_in_decades": 1.5}]}]}, "states": {"about": "All of these are r²SCAN+rVV10's, unless a key names another method. An atom's number is its place in the cell, and a bonded neighbour is any atom within about 1.3 times the sum of the covalent radii, which at a saddle can be a mere contact. Energies count from the surface before the step, with any arriving gas far away. An imaginary wavenumber is from DFT's curvature along a direction that the optimiser's model gave, so its size is a lower limit. Stiff vibrations are the harmonic ones above 1300 cm⁻¹, of the atoms around the reacting bonds alone. A slab's gap and edges are those of the whole thin slab at its k-points, surface states and underside included, so they aren't the material's own. Those points omit Γ, so they can overstate even the slab's gap, and serve only to compare states. The dipole is the whole cell's, and is positive where its positive end is on top.", "in_order": [{"state": "the surface before the step", "is": "a minimum", "energy_eV": 0.0, "lengths_Å": {"H75–Ga4": 4.02, "Si74–As8": 3.95, "Si74–H75": 1.49}, "stiff_vibrations_per_cm": [2180, 2187, 2190, 2218], "bonded_neighbours_Å": {"Ga4": "As1 2.38, As16 2.39, As2 2.43", "As8": "Ga10 2.41, Ga11 2.42, Ga20 2.47", "Si74": "H77 1.48, H75 1.49, H76 1.49, Ga5 2.40", "H75": "Si74 1.49"}, "bader_charges_e": {"Ga4": 0.69, "As8": -0.62, "Si74": 2.01, "H75": -0.69}, "gap_eV": {"r²SCAN+rVV10": 1.8, "HSE06-D3(BJ)": 2.19}, "band_edges_from_the_vacuum_eV": {"r²SCAN+rVV10": {"highest_filled": -5.51, "lowest_empty": -3.71}, "HSE06-D3(BJ)": {"highest_filled": -5.7, "lowest_empty": -3.51}}, "dipole_e_Å": -0.14}, {"state": "the path's start", "is": "a minimum", "energy_eV": 0.01, "lengths_Å": {"H75–Ga4": 3.83, "Si74–As8": 3.94, "Si74–H75": 1.49}}, {"state": "the saddle", "is": "a saddle", "energy_eV": 1.05, "lengths_Å": {"H75–Ga4": 1.76, "Si74–As8": 2.82, "Si74–H75": 1.88}, "angles_deg": {"Si74–H75–Ga4": 145, "H75–Si74–As8": 78}, "imaginary_wavenumber_per_cm": 387, "stiff_vibrations_per_cm": [2112, 2139, 2194], "bonded_neighbours_Å": {"Ga4": "H75 1.76, As16 2.42, As2 2.45, As1 2.48", "As8": "Ga11 2.44, Ga10 2.45, Ga20 2.49, Si74 2.82", "Si74": "H76 1.50, H77 1.50, H75 1.88, Ga5 2.47, As8 2.82", "H75": "Ga4 1.76, Si74 1.88"}, "bader_charges_e": {"Ga4": 0.78, "As8": -0.69, "Si74": 1.61, "H75": -0.45}, "gap_eV": {"r²SCAN+rVV10": 1.6, "HSE06-D3(BJ)": 2.0}, "dipole_e_Å": -0.05}, {"state": "the path's end", "is": "a minimum", "energy_eV": 0.19, "lengths_Å": {"H75–Ga4": 1.55, "Si74–As8": 2.47, "Si74–H75": 3.4}, "stiff_vibrations_per_cm": [1937, 2180, 2181, 2203], "bonded_neighbours_Å": {"Ga4": "H75 1.55, As1 2.44, As16 2.48, As2 2.50", "As8": "Ga11 2.44, Ga20 2.50, Ga10 2.52, Si74 2.47", "Si74": "H76 1.49, H77 1.49, As8 2.47, Ga5 2.51", "H75": "Ga4 1.55"}, "bader_charges_e": {"Ga4": 0.85, "As8": -0.87, "Si74": 1.61, "H75": -0.36}, "gap_eV": {"r²SCAN+rVV10": 1.75, "HSE06-D3(BJ)": 2.15}, "dipole_e_Å": -0.03}]}, "structures": {"about": "Positions in Å of the reacting groups and the atoms that hold them, with the vacuum along +z. The slab is periodic in its plane, so two bonded atoms may be printed a cell apart. The minima and saddles are r²SCAN+rVV10's.", "the path's start": "As1 -0.03 1.12 15.51; As2 4.03 1.41 15.10; Ga4 1.84 2.41 14.81; Ga5 6.16 2.80 15.39; As8 4.01 6.81 15.49; Ga10 2.00 7.97 14.81; Ga11 6.01 7.99 14.82; As16 2.00 4.20 13.23; Ga20 4.04 5.58 13.35; Si74 5.52 3.77 17.49; H75 4.06 4.05 17.46; H76 5.75 2.72 18.52; H77 6.23 5.00 17.92", "the saddle": "As1 0.08 1.32 15.60; As2 4.02 1.32 15.02; Ga4 2.05 2.77 15.14; Ga5 5.94 2.86 15.28; As8 3.99 6.69 15.38; Ga10 1.93 7.89 14.83; Ga11 6.04 7.90 14.84; As16 2.00 4.17 13.17; Ga20 4.01 5.56 13.17; Si74 4.68 4.35 16.80; H75 2.97 3.91 16.12; H76 4.09 3.69 18.01; H77 5.52 5.41 17.44", "the path's end": "As1 -0.07 1.14 15.51; As2 3.91 1.52 15.14; Ga4 1.75 2.75 15.32; Ga5 5.92 3.01 15.28; As8 4.18 6.74 15.28; Ga10 1.96 7.88 14.89; Ga11 6.21 7.99 14.79; As16 1.99 4.11 13.26; Ga20 4.00 5.49 13.12; Si74 5.02 4.89 16.67; H75 1.83 3.72 16.54; H76 3.86 4.52 17.52; H77 5.97 5.64 17.55"}, "run_times": ["relaxations with the learned potential PET-MAD and D3(BJ) (77 atoms): 34 s on 8 vCPUs (AMD EPYC).", "search for the step's paths with the learned potential PET-MAD and D3(BJ) (77 atoms): 1,618 s on 16 vCPUs (AMD EPYC).", "r²SCAN+rVV10 relaxation in our DFT code, with the learned potential PET-MAD choosing the steps, 4 runs (77 atoms): 41 to 143 s each on 16 vCPUs (AMD EPYC, AMD EPYC 9755).", "r²SCAN+rVV10 single point in our DFT code, with a search for lower electronic states, 7 runs (77 atoms): 105 to 778 s each on 16 vCPUs (AMD EPYC, AMD EPYC 9755, Intel Xeon).", "r²SCAN+rVV10 search for saddles and their ends in our DFT code, with the learned potential PET-MAD choosing the steps (77 atoms): 1,260 s on 16 vCPUs (AMD EPYC).", "rev-vdW-DF2 single point in our DFT code, with a search for lower electronic states, 2 runs (77 atoms): 59 to 166 s each on 16 vCPUs (AMD EPYC, AMD EPYC 9755).", "RPBE single point in our DFT code, with a search for lower electronic states, 2 runs (77 atoms): 53 to 134 s each on 16 vCPUs (AMD EPYC, AMD EPYC 9755).", "HSE06-D3(BJ) single point in our DFT code, with a search for lower electronic states (77 atoms): 26 s on one H200.", "ωB97M-V single point in our DFT code, with a search for lower electronic states (77 atoms): 55 s on one H200.", "rev-vdW-DF2 single points on 2 structures in our DFT code, with a search for lower electronic states (77 atoms): 223 s on 16 vCPUs (Intel Xeon).", "RPBE single points on 2 structures in our DFT code, with a search for lower electronic states (77 atoms): 118 s on 16 vCPUs (AMD EPYC).", "HSE06-D3(BJ) single points on 2 structures in our DFT code, with a search for lower electronic states (77 atoms): 1,734 s on 16 vCPUs (AMD EPYC).", "ωB97M-V single points on 2 structures in our DFT code, with a search for lower electronic states (77 atoms): 9,293 s on 16 vCPUs (AMD EPYC).", "r²SCAN+rVV10 force constants by finite differences in our DFT code, 3 runs (77 atoms): 1,300 to 3,309 s each on 16 vCPUs (AMD EPYC, Intel Xeon).", "search for the lowest product with the learned potential PET-MAD and D3(BJ) (77 atoms): 261 s on 16 vCPUs (AMD EPYC).", "HSE06-D3(BJ) single point in our DFT code, with a search for lower electronic states (77 atoms): 1,669 s on 16 vCPUs (AMD EPYC 9755).", "ωB97M-V single point in our DFT code, with a search for lower electronic states (77 atoms): 4,396 s on 16 vCPUs (AMD EPYC 9755)."]}